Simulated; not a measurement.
{"formula": "Tl2TeO3", "space_group": "P2_1/c", "property": "one free layer's structure and bands, and the energy to peel it off the crystal", "method": {"name": "r²SCAN+rVV10, with HSE06 for the gap that is marked so", "program": "dft", "known_error": "In our tests its exfoliation energies lay within the wide scatter of measurements for three crystals and 35% under the one measurement for a fourth, the gaps of 11 monolayers were on average a fifth narrower than tunnelling spectra give on a substrate (which itself narrows them), and the ionisation energies of three dichalcogenides were within 0.15 eV of the usual values on a substrate, so that with the narrow gaps their affinities came out 0.4 to 0.6 eV too large, while wide-gap BN's ionisation energy was 1.5 eV too small. Those tests were all without HSE06."}, "notes": ["X lies along the layer's a, and Y along its b.", "The layer's other figures leave out spin–orbit coupling.", "The shortest contact between the crystal's layers is Te–O.", "The layer was relaxed with about 14 Å of vacuum between its images, keeping its symmetry, and wasn't tested for distortions or unstable vibrations. Its cell is converged to about 0.3% by its stress, with any steps made between relaxations in fixed cells.", "The space group and the ground state are the bulk crystal's, as are the sizes of the errors in the later notes, though their warnings about the method hold for the layer too.", "The remaining notes are on the crystal's structure and ground state.", "The gap in r²SCAN+rVV10 is typically 20 to 30% too narrow, by our tests."], "caution": "Some of these results are doubtful; see the notes after them.", "structure": {"free_layer": {"layer_group_in_its_standard_setting": "p2_111", "cell": {"a": 4.637, "b": 9.179, "gamma": 90.0}, "columns": ["element", "x", "y", "height_Å"], "atoms": [["Tl", 0.0175, 0.046, -1.606], ["Tl", 0.5173, 0.3445, -0.9], ["Tl", 0.0173, 0.6555, 0.9], ["Tl", 0.5175, 0.954, 1.606], ["Te", 0.4843, 0.7449, -1.749], ["Te", 0.9843, 0.2551, 1.749], ["O", 0.0828, 0.7547, -1.537], ["O", 0.5551, 0.9225, -0.877], ["O", 0.546, 0.6148, -0.339], ["O", 0.046, 0.3852, 0.339], ["O", 0.0551, 0.0775, 0.877], ["O", 0.5828, 0.2454, 1.537]], "relaxed_in": "r²SCAN+rVV10"}, "bulk_crystal": {"cell": {"a": 8.877, "b": 4.824, "c": 11.693, "beta": 109.48}, "sites": [["Tl", "4e", 0.0044, 0.2348, 0.3854], ["Tl", "4e", 0.3079, 0.2305, 0.1884], ["Te", "4e", 0.3339, 0.7494, 0.4291], ["O", "4e", 0.1142, 0.7006, 0.3424], ["O", "4e", 0.3312, 0.1384, 0.4265], ["O", "4e", 0.4078, 0.6956, 0.2976]], "relaxed_in": "r²SCAN+rVV10", "starting_structure": "a calculated one from the Materials Cloud three-dimensional crystals database, as copied in the data set Massive Atomic Diversity"}}, "values": {"exfoliation_energy_meV_per_Å2": 24.9, "exfoliation_energy_meV_per_atom": 89, "exfoliation_energy_without_relaxing_the_layer_meV_per_Å2": 30.1, "layer_band_gap_eV": 3.29, "layer_gap_is_direct": false, "layer_least_direct_gap_eV": 3.66, "layer_valence_top_at": "Γ", "layer_conduction_bottom_at": "a point 0.8 of the way from Γ to X", "layer_band_gap_hse06_eV": 3.84, "layer_band_gap_with_spin_orbit_eV": 3.17, "layer_ionisation_energy_eV": 5.21, "layer_electron_affinity_eV": 1.93, "layer_magnetic_order": "none", "layer_thickness_between_outermost_nuclei_Å": 3.5, "layer_strain_when_freed_percent": {"least": -3.9, "greatest": 3.4}, "layer_spacing_in_the_crystal_Å": 5.51, "shortest_contact_between_layers_Å": 2.94}, "ground_state": {"method": "r²SCAN+rVV10", "program": "dft", "energy_above_hull_meV_per_atom": 0, "magnetic_order": "none"}, "notes_on_the_results": {"notes": ["Where the edges lie is less sure than the gap, since other valleys may come close.", "In HSE06, by the DFT code, at the same positions and without spin–orbit coupling, the layer's gap is 3.84 eV, indirect by 0.32 eV. The crystal's gap in HSE06 is 3.10 eV.", "In the DFT code's r²SCAN+rVV10, the layer's gap is 3.17 eV with spin–orbit coupling and 3.29 eV without."]}, "run_times": {"this_property": ["r²SCAN+rVV10 single point, 7 runs (24 atoms, 45 k-points): 7 to 15 s each on 16 vCPUs (AMD EPYC), summing to 86 s.", "r²SCAN+rVV10 single point, 3 runs (12 atoms, 15 k-points, cell with vacuum): 18 to 22 s each on 4 vCPUs (AMD EPYC), summing to 59 s.", "r²SCAN+rVV10 relaxation in a fixed cell, 5 runs (12 atoms, 15 k-points, cell with vacuum): from 10 s (6 steps) to 16 s (7 steps) on 16 vCPUs (AMD EPYC), summing to 63 s.", "r²SCAN+rVV10 single point with band energies, 4 runs (12 atoms, cell with vacuum): from 21 s (15 k-points, bands at 64 k-points) to 25 s (12 k-points, bands at 50 k-points) on 16 vCPUs (AMD EPYC), summing to 92 s.", "HSE06 single point with band energies (12 atoms, 8 k-points, bands at 4 k-points, cell with vacuum): 21 s on 32 vCPUs (AMD EPYC).", "HSE06 single point with band energies (24 atoms, 18 k-points, bands at 2 k-points): 37 s on 16 vCPUs (AMD EPYC).", "r²SCAN+rVV10+SOC single point with band energies, 2 runs (12 atoms, 15 k-points, cell with vacuum): 21 s (with a search for the band edges over many further k-points) and 32 s (bands at 14 k-points) on 16 vCPUs (AMD EPYC).", "Together these used 1.7 vCPU-hours."]}}